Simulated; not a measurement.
{"formula": "BaInF5", "space_group": "P2_12_12_1", "property": "band gap", "method": {"name": "HSE06, without phonons or spin–orbit coupling, but for the values that name the coupling", "program": "dft"}, "notes": ["Coordinates of k are in the reciprocal axes of the conventional cell."], "caution": "The crystal's structure or ground state is in some doubt; see the notes after the results.", "structure": {"cell": {"a": 4.684, "b": 5.471, "c": 15.554}, "sites": [["Ba", "4a", 0.251, 0.0036, 0.3264], ["In", "4a", 0.1946, 1.005, 0.5707], ["F", "4a", -0.0281, 0.175, 0.47], ["F", "4a", 0.0422, 0.1581, 0.9789], ["F", "4a", 0.2074, 0.5067, 0.865], ["F", "4a", 0.2469, 0.7568, 0.1788], ["F", "4a", 0.2272, 0.2481, 0.1698]], "relaxed_in": "r²SCAN", "starting_structure": "a guess, made by putting other elements into another crystal's structure, and relaxing or resizing it with learned potentials"}, "values": {"band_gap_eV": 6.52, "gap_type": "direct", "valence_top_at": "Γ", "conduction_bottom_at": "Γ", "least_direct_gap_eV": 6.52, "band_gap_with_spin_orbit_eV": 6.5}, "ground_state": {"method": "r²SCAN", "program": "dft", "energy_above_hull_meV_per_atom": 36, "band_gap_eV": 5.15, "magnetic_order": "none"}, "notes_on_the_results": {"notes": ["The valence bands are as high at the zone-boundary point k = (0, 0, 0.5), to within 0.01 eV.", "The gap with spin–orbit coupling is HSE06's, less the 0.02 eV that the coupling takes from the gap in r²SCAN on this structure.", "The remaining notes are on the crystal's structure and ground state.", "The crystal's relaxation moved far from the starting structure.", "Another structure of this formula, one from the Materials Project in space group P2_1/c, lies 15 meV per atom below the crystal."], "on_the_method": {"known_error": "In our tests on 19 halides to which it gave over 6 eV, HSE06 was 2 eV narrower than the measured gap on average."}}, "run_times": {"this_property": ["HSE06 single point with band energies (28 atoms, 12 k-points, bands at 7 k-points): 27 s on 16 vCPUs (AMD EPYC).", "r²SCAN+SOC single point with band energies (28 atoms, 24 k-points, with a search for the band edges over many further k-points): 80 s on 16 vCPUs (AMD EPYC).", "Together these used 29 vCPU-minutes.", "Of these, the runs added for a study of the band edges with spin–orbit coupling (methods run: r²SCAN+SOC) used 21 vCPU-minutes.", "A calculation may also rest on runs that weren't added for it."]}}